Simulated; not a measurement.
{"formula": "Ba3MgTaNbO9", "space_group": "P3m1", "property": "relaxed structure and formation energy", "method": {"name": "r²SCAN", "program": "dft", "known_error": "On oxides and halides in our tests, it missed measured formation enthalpies by 0.07 eV per atom and volumes by 1% on average. Its competing phases and elements may have used one too. Put on one zero, their energies agreed within 0.13 meV per atom in nine of ten, but about one magnetic run in fifty ended in another state."}, "notes": ["A learned potential took the relaxation's first steps, and DFT finished it. No distortion of lower symmetry was looked for, except any that an order of spins or orbitals brings, so the crystal may be unstable against one.", "The values with spin–orbit coupling rest on a further run, with no atom moved. All the others leave it out.", "The hull is built from a list of measured and predicted phases of these elements, in the same method. Most of those were relaxed by a learned potential and then loosely by DFT, which in a few left the potential's cell as it was.", "In our tests the cohesive energies of 22 transition metals missed by 0.4 eV per atom on average, and a compound carries its elements' errors in proportion.", "A label such as Ba1 counts that element's sites, in the structure's order.", "Our list of phases has no other structure of this formula, so none was compared.", "The relaxed crystal is itself among the listed phases, one from the Materials Project.", "In a wide-gap oxide of Ti, V, Nb, Ta, Mo or W, the gap in r²SCAN is typically 0 to 15% below the measured edge of absorption, by our tests."], "structure": {"cell": {"a": 5.783, "c": 7.101}, "sites": [["Ba", "1a", 0, 0, 0], ["Ba", "1b", "1/3", "2/3", 0.3362], ["Ba", "1c", "2/3", "1/3", 0.667], ["Mg", "1a", 0, 0, 0.5028], ["Ta", "1b", "1/3", "2/3", 0.8237], ["Nb", "1c", "2/3", "1/3", 0.1797], ["O", "3d", 0.1718, 0.8282, 0.6748], ["O", "3d", 0.4993, 0.5007, 0.9996], ["O", "3d", 0.8282, 0.1718, 0.3249]], "relaxed_in": "r²SCAN", "before_relaxation": {"source": "a calculated one from the Materials Project", "space_group": "P3m1", "cell": {"a": 5.852, "c": 7.191}, "sites": [["Ba", "1a", 0, 0, 0], ["Ba", "1b", "1/3", "2/3", 0.3357], ["Ba", "1c", "2/3", "1/3", 0.6657], ["Mg", "1a", 0, 0, 0.5019], ["Ta", "1b", "1/3", "2/3", 0.8239], ["Nb", "1c", "2/3", "1/3", 0.1782], ["O", "3d", 0.1716, 0.8284, 0.676], ["O", "3d", 0.4989, 0.5011, 0.9994], ["O", "3d", 0.829, 0.171, 0.325]]}}, "values": {"formation_energy_eV_per_atom": -3.263, "energy_above_hull_meV_per_atom": 0, "cohesive_energy_eV_per_atom": 6.45, "band_gap_eV": 3.53, "gap_is_direct": false, "least_direct_gap_eV": 3.72, "density_g_per_cm3": 6.89, "volume_Å3_per_atom": 13.71, "magnetic_order": "none", "formation_energy_with_spin_orbit_eV_per_atom": -3.263, "band_gap_with_spin_orbit_eV": 3.49, "least_direct_gap_with_spin_orbit_eV": 3.66, "dimensions_of_bonding": 3, "is_polar": true, "nearest_neighbours_Å": {"Nb–O": 1.92, "Ta–O": 1.93, "Mg–O": 2.11, "Ba–O": 2.88}, "neighbours": {"Ba1, Ba2 and Ba3": "12 O at 2.88 to 2.92 Å [BaO₁₂ cuboctahedron]", "Mg": "6 O (3 at 2.11 and 3 at 2.14 Å) [MgO₆ octahedron]", "Ta": "6 O (3 at 1.93 and 3 at 2.08 Å) [TaO₆ octahedron]", "Nb": "6 O (3 at 1.92 and 3 at 2.11 Å) [NbO₆ octahedron, angles 87 to 94°]", "O1": "1 Ta at 1.93 Å, 1 Mg at 2.11 Å and 4 Ba (1 at 2.88, 2 at 2.89 and 1 at 2.90 Å)", "O2": "1 Ta at 2.08 Å, 1 Nb at 2.11 Å (Ta–O–Nb 180°) and 4 Ba (2 at 2.89, 1 at 2.90 and 1 at 2.91 Å)", "O3": "1 Nb at 1.92 Å, 1 Mg at 2.14 Å and 4 Ba (1 at 2.88, 2 at 2.89 and 1 at 2.92 Å)"}, "shortest_distances_of_other_pairs_Å": {"Ba–Nb": 3.46, "Ba–Ta": 3.46, "Ba–Mg": 3.53}, "lowest_mixture_of_other_formulas": [{"formula": "Ba3MgNb2O9", "space_group": "P-3m1", "share_of_atoms": 0.5, "formation_energy_eV_per_atom": -3.215, "structure_is_from": "the Materials Project"}, {"formula": "Ba3MgTa2O9", "space_group": "P-3m1", "share_of_atoms": 0.5, "formation_energy_eV_per_atom": -3.311, "structure_is_from": "the Materials Project"}], "energy_above_that_mixture_meV_per_atom": 0}, "notes_on_the_results": {"notes": ["Through its 12 O, Ba1 shares faces with 6 Ba, 2 Mg, 3 Ta and 3 Nb, and corners with 12 Ba. Through its 12 O, Ba2 shares faces with 6 Ba, 3 Mg, 2 Ta and 3 Nb, and corners with 12 Ba. Through its 12 O, Ba3 shares faces with 6 Ba, 3 Mg, 3 Ta and 2 Nb, and corners with 12 Ba. Through its 6 O, Mg shares faces with 8 Ba, and corners with 3 Ta and 3 Nb. Through its 6 O, Ta shares faces with 8 Ba, and corners with 3 Mg and 3 Nb. Through its 6 O, Nb shares faces with 8 Ba, and corners with 3 Mg and 3 Ta.", "The formation energy is relative to bcc Ba, hcp Mg, bcc Ta, bcc Nb and O₂ molecules.", "No moments survive from a start with parallel spins.", "The band gap is indirect, from A to Γ. The least direct gap lies at a point near k = (0, 0, 0.1). Here k is in the reciprocal axes of the conventional cell."]}, "run_times": {"relaxation_and_ground_state": ["r²SCAN single point, 3 runs (15 atoms): from 15 s (36 k-points) to 31 s (4×4×4 k-mesh, spin-polarised) on 4 vCPUs, summing to 65 s.", "r²SCAN relaxation (15 atoms, 4×4×4 k-mesh, 5 steps): 17 s on 4 vCPUs (Intel Xeon 6975P-C).", "r²SCAN single point with band energies, 3 runs (15 atoms, 4×4×4 k-mesh): from 9 s (bands at 7 k-points) to 24 s (bands at 39 k-points) on 4 vCPUs, summing to 54 s.", "r²SCAN+SOC single point with band energies (15 atoms, 36 k-points, bands at 10 k-points): 20 s on 4 vCPUs (AMD EPYC 9R45).", "Together these used 10 vCPU-minutes."]}}